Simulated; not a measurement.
{"formula": "KNbV2O8", "space_group": "Pnma", "property": "band gap", "method": {"name": "HSE06, without phonons or spin–orbit coupling, but for the values that name the coupling", "program": "dft", "known_error": "In our tests on 25 oxides of early transition metals to which it gave 2 to 4 eV, HSE06 missed the measured gap, mostly an edge of absorption, by 0.4 eV on average, and was usually too wide."}, "notes": ["HSE06's band edges were sought on its k-mesh, at points where the ground state's bands lie at or near their edges, and where its own levels pointed to a narrower gap. So a place that symmetry doesn't fix is usually taken from those bands, and is only rough.", "Coordinates of k are in the reciprocal axes of the conventional cell."], "values": {"band_gap_eV": 3.95, "gap_type": "indirect", "valence_top_at": "near k = (0, 0, 0.33)", "conduction_bottom_at": "near k = (0, 0.27, 0)", "least_direct_gap_eV": 4.0, "least_direct_gap_at": "near k = (0, 0.3, 0)", "band_gap_with_spin_orbit_eV": 3.95}, "structure": {"cell": {"a": 15.12, "b": 5.585, "c": 8.62}, "sites": [["K", "4c", 0.1263, 0.25, 0.0488], ["Nb", "4c", 0.3793, 0.25, 0.1784], ["V", "4c", 0.2113, 0.25, 0.4769], ["V", "4c", 0.4757, 0.25, 0.7867], ["O", "4c", 0.1301, 0.25, 0.3571], ["O", "4c", 0.3105, 0.25, 0.3699], ["O", "4c", 0.3923, 0.25, 0.6706], ["O", "4c", 0.443, 0.25, 0.9788], ["O", "8d", 0.0425, 0.0019, 0.76], ["O", "8d", 0.2036, 0.5072, 0.5905]], "relaxed_in": "r²SCAN", "starting_structure": "a calculated one from the Materials Project"}, "ground_state": {"method": "r²SCAN", "program": "dft", "energy_above_hull_meV_per_atom": 0, "band_gap_eV": 2.92, "magnetic_order": "none"}, "notes_on_the_results": {"notes": ["Spin–orbit coupling doesn't change the gap in r²SCAN on this structure, and so is taken not to change HSE06's."]}, "run_times": {"this_property": ["HSE06 single point with band energies (48 atoms, 18 k-points, bands at 11 k-points): 74 s on 32 vCPUs (AMD EPYC).", "r²SCAN+SOC single point with band energies (48 atoms, 12 k-points, with a search for the band edges over many further k-points): 41 s on 16 vCPUs (AMD EPYC).", "Together these used 50 vCPU-minutes.", "Of these, the runs added for a study of the band edges with spin–orbit coupling (methods run: r²SCAN+SOC) used 11 vCPU-minutes.", "A calculation may also rest on runs that weren't added for it."]}}